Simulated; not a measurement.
{"formula": "Sc12Fe6In", "space_group": "Im-3", "property": "relaxed structure and formation energy", "method": {"name": "r²SCAN", "program": "dft", "known_error": "On magnetic metals in our tests, it missed measured formation enthalpies by 0.08 eV per atom and volumes by 2% on average. Its competing phases and elements may have used any of our builds. Put on one zero, their energies agreed within 0.13 meV per atom in nine of ten, but about one magnetic run in fifty ended in another state."}, "notes": ["A learned potential took the relaxation's first steps, and DFT finished it. No distortion of lower symmetry was looked for, except any that an order of spins or orbitals brings, so the crystal may be unstable against one.", "The hull is built from a list of measured and predicted phases of these elements, in the same method. Most of those were relaxed by a learned potential and then loosely by DFT, which in a few left the potential's cell as it was.", "In our tests the cohesive energies of 22 transition metals missed by 0.4 eV per atom on average, and a compound carries its elements' errors in proportion.", "The states at the Fermi level are averaged over about 0.1 eV.", "The formation energy is relative to hcp Sc (ferromagnetic in r²SCAN, unlike the real metal; the moments lower that metal by about 40 meV per Sc atom), ferromagnetic bcc Fe and tetragonal In.", "Our list of phases has no other structure of this formula, so none was compared.", "r²SCAN puts the magnetic metals Cr, Fe and Co too low in energy beside many of their compounds, so one that has been made can seem unstable, most of all where that element is among its competing phases. In our tests, the formation energies of CoSb, Co₂P, Zr₂Co, HfCo₂, FeGe, FeSi and Cr₃Si lay about 0.1 to 0.2 eV per atom above measured ones, but those of Pt's alloys with Cr or Fe (CrPt₃, FePt, FePt₃ and Fe₃Pt) lay about as far below.", "r²SCAN can give a metal moments that are too large, or that the real one lacks, and can choose the wrong order."], "values": {"formation_energy_eV_per_atom": -0.055, "energy_above_hull_meV_per_atom": 103, "cohesive_energy_eV_per_atom": 4.2, "band_gap_eV": 0.0, "states_at_fermi_level_per_eV_per_atom": 0.87, "unenhanced_sommerfeld_coefficient_mJ_per_K2_per_mol_of_atoms": 2.05, "density_g_per_cm3": 4.36, "volume_Å3_per_atom": 19.85, "magnetic_order": "ferromagnetic", "kind_of_order_is_decided_in_this_method": true, "net_moment_μB_per_formula_unit": 8.2, "dimensions_of_bonding": 3, "is_polar": false, "nearest_neighbours_Å": {"Fe–Fe": 2.14, "Sc–Fe": 2.55, "Sc–In": 3.2}, "neighbours": {"Sc": "4 Fe (1 at 2.55, 2 at 2.80 and 1 at 3.21 Å), 1 In at 3.20 Å and 9 Sc (4 at 3.32, 4 at 3.37 and 1 at 3.53 Å)", "Fe": "1 Fe at 2.14 Å and 8 Sc (2 at 2.55, 4 at 2.80 and 2 at 3.21 Å)", "In": "12 Sc at 3.20 Å [icosahedron]"}, "lowest_mixture_of_other_formulas": [{"formula": "ScFe2", "space_group": "Fd-3m", "share_of_atoms": 0.474, "formation_energy_eV_per_atom": -0.164, "structure_is_from": "the Materials Project"}, {"formula": "Sc", "share_of_atoms": 0.316}, {"formula": "Sc3In", "space_group": "P6_3/mmc", "share_of_atoms": 0.21, "formation_energy_eV_per_atom": -0.382, "structure_is_from": "the Materials Project"}], "energy_above_that_mixture_meV_per_atom": 103}, "structure": {"cell": {"a": 9.103}, "sites": [["Sc", "24g", 0, 0.194, 0.2927], ["Fe", "12e", 0.1178, 0, 0.5], ["In", "2a", 0, 0, 0]], "relaxed_in": "r²SCAN", "before_relaxation": {"source": "a calculated one from the Alexandria database", "space_group": "Im-3", "cell": {"a": 9.033}, "sites": [["Sc", "24g", 0, 0.1955, 0.2948], ["Fe", "12e", 0.1174, 0, 0.5], ["In", "2a", 0, 0, 0]]}}, "run_times": {"relaxation_and_ground_state": ["The learned potential PET-OMat, first guess at the structure, which DFT may not use (19 atoms): 8 s on 4 vCPUs (AMD EPYC).", "r²SCAN single point, 3 runs (19 atoms): from 17 s (5×5×5 k-mesh, light settings) to 39 s (108 k-points, spin-polarised, light settings) on 4 vCPUs (Intel Xeon), summing to 75 s.", "r²SCAN single point, 16 runs (spin-polarised): from 6 s (19 atoms, 5×5×5 k-mesh, light settings) to 1.7 min (38 atoms, 128 k-points) on 16 vCPUs, summing to 9.7 min.", "r²SCAN relaxation, 2 runs (spin-polarised): 13 s (19 atoms, 5×5×5 k-mesh, 6 steps) and 40 s (38 atoms, 54 k-points, 5 steps) on 16 vCPUs (AMD EPYC).", "r²SCAN single point with band energies (19 atoms, 256 k-points, bands at 43 k-points, spin-polarised): 1.7 min on 16 vCPUs (Intel Xeon).", "Together these used 3.4 vCPU-hours."]}}